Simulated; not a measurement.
{"formula": "Ba2RhO3F", "space_group": "P4/nmm", "property": "refractive index and optical absorption", "method": {"name": "r²SCAN by independent particles, moved to HSE06's gap, without excitons, local fields, phonons or spin–orbit coupling", "program": "dft"}, "notes": ["The onsets share the error of HSE06's gap. In our tests on 13 compounds of Ru, Rh or Os without moments, to which it gave under 2.3 eV, HSE06's gap was always wider than the measured one, by 0.35 eV on average."], "caution": "Some of these results are doubtful; see the notes after them.", "values": {"refractive_index_at_long_wavelengths": 2.39, "electronic_permittivity": 5.73, "refractive_index_at_589_nm": 2.91, "refractive_index_at_589_nm_by_polarisation": {"across c": 3.14, "along c": 2.38}, "birefringence_at_long_wavelengths": 0.439, "birefringence_at_589_nm": 0.755, "abbe_number": null, "onset_of_direct_absorption_at_1_per_μm_eV": 2.17, "onset_above_band_gap_eV": 0.63, "onset_of_direct_absorption_at_10_per_μm_eV": 2.31, "direct_absorption_at_589_nm_per_μm": 0, "efficiency_of_an_ideal_solar_cell_0.5_μm_thick_by_direct_absorption_percent": 12.4}, "structure": {"origin_choice": 2, "cell": {"a": 4.052, "c": 13.689}, "sites": [["Ba", "2c", 0.25, 0.25, 0.1063], ["Ba", "2c", 0.25, 0.25, 0.3777], ["Rh", "2c", 0.25, 0.25, 0.7696], ["O", "2c", 0.25, 0.25, 0.9141], ["O", "4f", 0.75, 0.25, 0.2531], ["F", "2c", 0.25, 0.25, 0.58]], "relaxed_in": "r²SCAN", "starting_structure": "a calculated one from the Open Quantum Materials Database"}, "ground_state": {"method": "r²SCAN", "program": "dft", "energy_above_hull_meV_per_atom": 58, "magnetic_order": "none"}, "notes_on_the_results": {"notes": ["The shift to HSE06's gap, of 1.43 eV, is probably set by d or f levels. It would then be false for the other transitions, and this spectrum far from the real one.", "Every transition is moved up by 1.43 eV, which makes the least direct gap 2.16 eV, as in HSE06. The band gap in HSE06 is 1.55 eV, and without phonons nothing is absorbed between the two.", "The transition across r²SCAN's least direct gap, at A, is weak: its Kane energy 2|p|²/m is 0.11 eV, as a mean over polarisations (0.00 across c and 0.34 along c). Several states lie at each end, and the Kane energy is summed over those at one end. No transition at that point up to 3.0 eV higher has a mean Kane energy of 1 eV.", "The polarisations' onsets lie close together: their spread, from where one reaches 1 per μm to where all do, is 0.08 eV.", "Up to 9 eV, the mean ε₂, smoothed by 0.1 eV, has peaks of 11 at 3.1 eV, 2.2 at 4.1 eV and 7.7 at 7.0 eV.", "The mean index rises by 0.4784 from 656 to 486 nm, for an Abbe number of 4.0, which doesn't count, since the crystal absorbs at or near those wavelengths.", "Sunlight (AM1.5G) offers 27.4 mA/cm² above the band gap of 1.55 eV, of which a film 500 nm thick on a mirror, with no reflection at its front, absorbs 11.0 by direct transitions. With only the radiative loss of a perfect absorber with that gap, a film's efficiency would be 12.4%. With so indirect a gap a real film also absorbs with a phonon's help, as silicon does, and could be far more efficient. That is as uncertain as the absorption near the edge.", "The shift exceeds the gap that it corrects, so the strength of the absorption near the edge is uncertain.", "The remaining notes are on the crystal's structure and ground state.", "In r²SCAN, a gap as narrow as this crystal's is often half the real one, or less."], "on_the_method": {"known_error": "In our test on pyrite, in which so large a shift was set by d levels, this method put the edge of absorption over 1 eV too high."}}, "run_times": {"this_property": ["HSE06 single point with band energies (14 atoms, 98 k-points, bands at 2 k-points): 22 s on 16 vCPUs (AMD EPYC).", "r²SCAN single point with independent-particle optics (14 atoms, 256 k-points, 128-point k-mesh for the optics, 139 bands, k·p interpolation between the k-points): 63 s on 4 vCPUs (AMD EPYC).", "r²SCAN single point with independent-particle optics (14 atoms, 256 k-points, 1 k-point for the optics, 49 empty bands): 25 s on 4 vCPUs (AMD EPYC).", "Together these used 12 vCPU-minutes."]}}